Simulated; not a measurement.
{"formula": "K6H2I3Cl", "space_group": "C2/m", "property": "orbital make-up of the electronic states", "method": {"name": "r²SCAN+rVV10, with Löwdin's projections of the states", "program": "our DFT code", "known_error": "In our tests on 61 crystals, our DFT code and VASP agreed within 0.05 eV on a centre and 1 point on a share nine times in ten, but another choice of orbitals often changes a share by 10 to 60% of itself, and typically moves a centre by 0.1 eV, or by 0.3 for an early metal's d and 0.7 for a metal's p."}, "notes": ["Our DFT code projects the states on free atoms' orbitals, made orthogonal by Löwdin's method, and our own script averages over energy, so counts and shares are approximate.", "A shell's centre is the mean energy of the middle 80% of its filled states, over all its element's atoms, and its marks are the means around their 10% and 90% points. Its count includes its share of the bonds, so a formally empty shell has one too.", "Energies are from the valence-band top, and states are counted down to −12 eV, or −17 for K 3p, I 5p and Cl 3p. A shell may have gaps between its marks, so its centre is a mean and needn't be a level. Weight in a distant band can pull a mark far out, and the centre too.", "The shares of the highest filled and the lowest empty state are means over any states that are degenerate with them. Those within 0.3 eV can differ, since a flatter band nearby can outweigh that state.", "These states are calculated without spin–orbit coupling, which would split I 5p.", "The remaining notes are on the crystal's structure and ground state.", "The gap in r²SCAN+rVV10 is typically 20 to 30% too narrow, by our tests."], "caution": "Some of these results are doubtful; see the notes after them.", "structure": {"cell": {"a": 7.913, "b": 13.682, "c": 8.006, "beta": 109.29}, "sites": [["K", "4i", 0.2236, 0, 0.2051], ["K", "8j", 0.2414, 0.3276, 0.2096], ["H", "4g", 0, 0.1669, 0], ["I", "2c", 0, 0, 0.5], ["I", "4h", 0, 0.3375, 0.5], ["Cl", "2b", 0, 0.5, 0]], "relaxed_in": "r²SCAN+rVV10", "starting_structure": "a calculated one from the Alexandria database"}, "values": {"filled_shells": {"K 3p": {"electrons_per_atom": 6.0, "centre_eV": -12.97, "lower_mark_eV": -13.1, "upper_mark_eV": -12.9}, "H 1s": {"electrons_per_atom": 1.6, "centre_eV": -0.14, "lower_mark_eV": -0.3, "upper_mark_eV": 0.0}, "I 5p": {"electrons_per_atom": 5.7, "centre_eV": -1.24, "lower_mark_eV": -1.8, "upper_mark_eV": -0.6}, "Cl 3p": {"electrons_per_atom": 5.8, "centre_eV": -2.55, "lower_mark_eV": -2.6, "upper_mark_eV": -2.2}}, "shares_within_0.3_eV_of_the_valence_band_top_percent": {"H 1s": 77, "I 5p": 8, "the rest": 15}, "shares_within_0.3_eV_of_the_conduction_band_bottom_percent": {"I 5p": 3, "H 1s": 2, "the rest": 95}, "shares_of_the_highest_filled_state_percent": {"H 1s": 95, "the rest": 5}, "shares_of_the_lowest_empty_state_percent": {"I 5p": 3, "the rest": 97}}, "ground_state": {"method": "r²SCAN+rVV10", "program": "our DFT code", "energy_above_hull_meV_per_atom": 48, "magnetic_order": "none"}, "notes_on_the_results": {"notes": ["The highest energy at which K 3p holds most of the states is −12.81 eV, and the next band begins 1.45 eV above that.", "The rest of the states lies in shells that aren't named, such as most elements' outer s, or in no orbital, as between the atoms. At the conduction-band bottom it is so large that the named shells are a poor description. Most metals' empty p shells aren't projected on, so their neighbours' counts and shares take in part of that weight."]}, "run_times": {"this_property": ["Our DFT code, r²SCAN+rVV10 single point with density of states (12 atoms, 4×4×4 k-mesh, 648-point k-mesh for the density of states): 78 s on 16 vCPUs (Intel Xeon)."]}}